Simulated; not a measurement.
{"formula": "Sr3Pd4As4", "space_group": "Pmmm", "property": "optical response and colour of a metal", "method": {"name": "r²SCAN", "program": "dft", "known_error": "In our tests on 21 metals, its reflectance near 633 nm missed the measured one by 4 percentage points in the median, but by 19 to 28 in copper, TiN and AuAl₂, and in an earlier test by 38 in VN."}, "notes": ["The spectrum is that of independent particles, without local fields or spin–orbit coupling. The free electrons' damping isn't calculated, but taken as 0.1 eV. The transitions between bands are smeared by 0.1 eV, and their lifetimes, which would smooth peaks and dips, are left out.", "A reflectance is a flat surface's at normal incidence, and the colour is that of its mirror reflection in daylight. They and ε are means over polarisations. The film is free-standing and has that mean ε, and the sunlight is AM1.5G. The sphere is far smaller than the wavelength, and a value for a range is a mean over photon energy.", "The lowest plasmon is taken as the first energy at which ε₁ rises through zero with an ε₂ under 2, or under 5 if that zero is sharp. The strongest peak of energy loss can lie far higher. Over 8 eV ε₁ often grazes zero, so the plasmon can be many eV wide, and another zero could have counted. Its energy hasn't been tested against measurement."], "structure": {"cell": {"a": 4.318, "b": 4.348, "c": 12.697}, "sites": [["Sr", "1a", 0, 0, 0], ["Sr", "2r", 0, 0.5, 0.2988], ["Pd", "1c", 0, 0, 0.5], ["Pd", "1h", 0.5, 0.5, 0.5], ["Pd", "2s", 0.5, 0, 0.1903], ["As", "2s", 0.5, 0, 0.3859], ["As", "2t", 0.5, 0.5, 0.1008]], "relaxed_in": "r²SCAN", "starting_structure": "a calculated one from the Open Quantum Materials Database"}, "values": {"unscreened_plasma_energy_of_free_electrons_eV": 3.3, "least_unscreened_plasma_energy_over_polarisations_eV": 2.69, "polarisation_of_plasmon_and_onset": "along b", "lowest_plasmon_eV": 13.73, "interband_onset_eV": null, "reflectance_percent": {"450 nm": 36, "550 nm": 37, "633 nm": 37, "650 nm": 37}, "permittivity_at_633_nm": {"ε1": 1.6, "ε2": 10}, "interband_ε2": {"0.5 eV": 35, "0.75 eV": 22, "1 eV": 17, "1.25 eV": 14, "1.5 eV": 11, "2 eV": 10, "3 eV": 8.3, "5 eV": 6.1}, "colour_CIELAB": {"L*": 67, "a*": -1, "b*": 1, "C*": 1}, "sunlight_absorbed_by_an_opaque_piece_percent": 55, "daylight_through_a_10_nm_film_percent": 44, "width_of_hyperbolic_range_eV": 0.0, "absorption_of_a_small_sphere_in_water_um2_per_um3": {"400 to 700 nm": 19, "700 to 1350 nm": 11}, "mean_interband_ε2_from_800_to_2500_nm": 18}, "ground_state": {"method": "r²SCAN", "program": "dft", "energy_above_hull_meV_per_atom": 0, "magnetic_order": "none"}, "notes_on_the_results": {"notes": ["The free electrons' plasma energy is 3.30 eV (2.7 along a, 3.9 along b and 3.2 along c). The plasmon is given for light polarised along b, where the crystal conducts best. That polarisation's ε₁ first rises through zero at 1.60 eV, but with an ε₂ of 9.3 that is too damped to count as a plasmon. The lowest zero that is sharp, or has little loss, is the plasmon at 13.73 eV.", "For light polarised along b, the ε₂ of the transitions between bands is already over 1 at 0.3 eV, the lowest energy that is looked at, so no onset is given. A clear window, in which it stays under 1 just above the plasmon, is looked for only where the plasmon lies under 5 eV.", "At 633 nm, by axis, ε is 3.4 + 3.9i along a, 1.5 + 12i along b and −0.02 + 16i along c. Depending on the polarisation, it reflects 20% along a, 42% along b and 50% along c, a contrast of 30 points.", "The absorption of a small sphere of it in water has no strong, clear peak between 0.5 and 5 eV, but rises to 48 μm² per μm³ by 5 eV. The sphere's plasmon needs ε₁ near −3.5 and a small ε₂.", "From 5.51 eV to 8 eV, the highest that is looked at, ε₁ is negative for one polarisation and positive for another, and that is the widest of several such stretches. But to count as hyperbolic it has to be larger in size than ε₂ in both, and no such range is 0.05 eV wide. Within that stretch it comes nearest at 7.45 eV, where ε is 0.79 + 5.3i along a, 0.20 + 4.9i along b and −0.65 + 4.4i along c."]}, "run_times": {"this_property": ["r²SCAN single point with independent-particle optics (11 atoms, 270 k-points, 135-point k-mesh for the optics, 185 bands, k·p interpolation between the k-points): 2.5 min on 4 vCPUs (AMD EPYC)."]}}